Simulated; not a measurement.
{"formula": "SrScP", "space_group": "P4/nmm", "property": "orbital make-up of the electronic states", "method": {"name": "r²SCAN+rVV10, with Löwdin's projections of the states", "program": "our DFT code", "known_error": "In our tests on 61 crystals, our DFT code and VASP agreed within 0.05 eV on a centre and 1 point on a share nine times in ten, but another choice of orbitals often changes a share by 10 to 60% of itself, and typically moves a centre by 0.1 eV, or by 0.3 for an early metal's d and 0.7 for a metal's p."}, "notes": ["Our DFT code projects the states on free atoms' orbitals, made orthogonal by Löwdin's method, and our own script averages over energy, so counts and shares are approximate.", "A shell's centre is the mean energy of the middle 80% of its filled states, over all its element's atoms, and its marks are the means around their 10% and 90% points. Its count includes its share of the bonds, so a formally empty shell has one too.", "Energies are from the Fermi level, and states are counted down to −17 eV. A shell may have gaps between its marks, so its centre is a mean and needn't be a level. Weight in a distant band can pull a mark far out, and the centre too.", "Densities of states are of both spins, and are converged to about 5%, except beside narrow peaks and in dips. Those at the Fermi level are averaged over about 0.1 eV, so beside a steep edge they take in its tail.", "The rest of the states lies in shells that aren't named, such as most elements' outer s, or in no orbital, as between the atoms. Most metals' empty p shells aren't projected on, so their neighbours' counts and shares take in part of that weight.", "The empty d shell of Sr is projected on for the shares, and not for the counts.", "The d shells of Sr and Sc are wide enough to take in part of the neighbours' states, so their weight in the filled states and at the Fermi level can be too high."], "caution": "The crystal's structure or ground state is in some doubt; see the notes after the results.", "structure": {"origin_choice": 2, "cell": {"a": 4.198, "c": 9.656}, "sites": [["Sr", "2c", 0.25, 0.25, 0.3145], ["Sc", "2a", 0.75, 0.25, 0], ["P", "2c", 0.25, 0.25, 0.8304]], "relaxed_in": "r²SCAN+rVV10", "starting_structure": "a calculated one from the Alexandria database"}, "values": {"filled_shells": {"Sc 3d": {"electrons_per_atom": 2.0, "centre_eV": -1.95, "lower_mark_eV": null, "upper_mark_eV": -0.2}, "P 3p": {"electrons_per_atom": 4.4, "centre_eV": -3.21, "lower_mark_eV": -4.2, "upper_mark_eV": -2.4}}, "states_at_the_fermi_level_per_eV_per_atom": 0.47, "mean_states_per_eV_per_atom_in_ranges_from_the_fermi_level": {"−1.5 to 0 eV": 0.44, "−0.3 to 0 eV": 0.64, "0 to 0.3 eV": 0.69, "0 to 1.5 eV": 0.82}, "shares_at_the_fermi_level_percent": {"Sc 3d": 56, "Sr 4d": 26, "P 3p": 5, "the rest": 13}, "states_at_the_fermi_level_per_eV_per_atom_of_its_element": {"Sr 4d": 0.37, "Sc 3d": 0.79, "P 3p": 0.075}}, "ground_state": {"method": "r²SCAN+rVV10", "program": "our DFT code", "energy_above_hull_meV_per_atom": 104, "magnetic_order": "antiferromagnetic", "kind_of_order_is_decided_in_this_method": false}, "notes_on_the_results": {"notes": ["Part of Sc 3d lies far down, among the s bands, which pull its lower mark down to −6.1 eV, so that isn't given as a value.", "Within 1.5 eV of the Fermi level the density of states, per eV and atom and averaged over about 0.1 eV, is highest (1.15) at +1.25 eV. Unaveraged, it is under 0.002, as in a gap or a very light band, from about −2.08 to −1.38 eV.", "The remaining notes are on the crystal's structure and ground state.", "The magnetic order is undecided, since the lowest states are too close to rank with confidence. DFT often gives a metal weak moments that the real one lacks, so this one's may not be real."]}, "run_times": {"this_property": ["Our DFT code, r²SCAN+rVV10 single point with density of states, 2 runs (12 atoms, 243 k-points, 1,024-point k-mesh for the density of states, spin-polarised): 35 to 48 s each on 16 vCPUs (AMD EPYC).", "Of these, the runs added for the analysis of the shells (methods run: r²SCAN+rVV10) used 13 vCPU-minutes.", "Of these, the runs added for the analysis of the Fermi level (methods run: r²SCAN+rVV10) used 9.3 vCPU-minutes.", "A calculation may also rest on runs that weren't added for it."]}}